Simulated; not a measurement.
{"formula": "Ti3PN", "space_group": "Cmcm", "property": "plasma frequency and Fermi velocity", "method": {"name": "r²SCAN", "program": "The DFT code and BoltzTraP2 26.3.1", "known_error": "In our tests on 28 metals, its plasma frequencies missed the measured ones by 13% in the median and were mostly too high, most of all in the magnets Fe and FeSn, at 1.7 and 2.6 times the measured."}, "notes": ["BoltzTraP2 interpolated the bands from 707 irreducible k-points. The sums over the Fermi surface are at 300 K, without spin–orbit coupling. The plasma frequency is Drude's, unscreened. All electrons are taken to have one mean free path λ, which isn't calculated. Correlations that make electrons heavier are left out."], "structure": {"cell": {"a": 3.195, "b": 10.114, "c": 7.788}, "sites": [["Ti", "4c", 0, 0.0592, 0.25], ["Ti", "8f", 0, 0.366, 0.0545], ["P", "4c", 0, 0.7441, 0.25], ["N", "4a", 0, 0, 0]], "relaxed_in": "r²SCAN", "starting_structure": "a calculated one, made by putting other elements into a structure from the Materials Project or the Crystallography Open Database and relaxing it with the learned potential PET-OMat"}, "values": {"plasma_frequency_eV": 3.04, "rms_fermi_velocity_1e5_m_per_s": 3.33, "resistivity_times_mean_free_path_1e-16_ohm_m2": 19.4, "lowest_plasma_frequency_eV": 2.23, "highest_plasma_frequency_eV": 3.49, "resistivity_times_mean_free_path_along_best_axis_1e-16_ohm_m2": 14.6, "resistivity_times_mean_free_path_along_worst_axis_1e-16_ohm_m2": 32.3}, "ground_state": {"method": "r²SCAN", "program": "dft", "energy_above_hull_meV_per_atom": 0, "magnetic_order": "none"}, "notes_on_the_results": {"notes": ["The plasma frequency is 3.49 eV along c, 3.25 along a and 2.23 along b, with a root mean square of 3.04. On their own k-mesh, these sums have 0.40 states per eV and atom at the Fermi level.", "The resistivity times λ is 14.6 × 10⁻¹⁶ Ω m² along a, 18.0 along c and 32.3 along b, with a harmonic mean of 19.4."]}, "run_times": {"this_property": ["r²SCAN single point with band energies, 5 runs (10 atoms, 384 k-points): from 11 s to 17 s (both of those: bands at 320 k-points) on 16 vCPUs (AMD EPYC), summing to 69 s.", "BoltzTraP2, band interpolation and Boltzmann transport, 3 runs (10 atoms): from 5 s (6 bands, 120 irreducible k-points) to 7 s (7 bands, 707 irreducible k-points) on 4 vCPUs (Intel Xeon), summing to 17 s.", "Together these used 20 vCPU-minutes."]}}